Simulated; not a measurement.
{"formula": "La2Ni4AgP3", "space_group": "P-4m2", "property": "electric field gradients and quadrupole couplings", "method": {"name": "r²SCAN", "program": "our DFT code", "known_error": "In our tests on 74 crystals, 83 quadrupole couplings of various elements lay typically 10% from the measured ones, and within 25% four times in five, though small ones can be far off."}, "notes": ["The gradients are for atoms at rest. Vzz is the tensor's principal value of largest size. A coupling is the size of eQVzz/h, for the isotope's tabulated quadrupole moment Q (Stone, IAEA, INDC(NDS)-0833, 2021). A site's number counts its element's sites in the structure's order."], "caution": "Some of these results are doubtful; see the notes after them.", "values": {"sites": {"La": {"Vzz_1e21_V_per_m2": 2.62, "asymmetry": 0.57, "Vzz_axis": "along c", "isotope": "139La", "quadrupole_coupling_size_MHz": 13.1, "highest_NQR_line_MHz": 2.7}, "Ni1": {"Vzz_1e21_V_per_m2": 1.91, "asymmetry": 0.0, "isotope": "61Ni", "quadrupole_coupling_size_MHz": 7.46, "highest_NQR_line_MHz": 3.73}, "Ni2": {"Vzz_1e21_V_per_m2": 0.94, "asymmetry": 0.0, "isotope": "61Ni", "quadrupole_coupling_size_MHz": 3.7, "highest_NQR_line_MHz": 1.85}, "Ni3": {"Vzz_1e21_V_per_m2": -2.93, "asymmetry": 0.54, "isotope": "61Ni", "quadrupole_coupling_size_MHz": 11.5, "highest_NQR_line_MHz": 6.01}, "Ag": {"Vzz_1e21_V_per_m2": 7.36, "asymmetry": 0.0}, "P1": {"Vzz_1e21_V_per_m2": -2.76, "asymmetry": 0.0}, "P2": {"Vzz_1e21_V_per_m2": -0.64, "asymmetry": 0.57}}}, "structure": {"cell": {"a": 4.103, "c": 9.52}, "sites": [["La", "2g", 0, 0.5, 0.2402], ["Ni", "1a", 0, 0, 0], ["Ni", "1b", 0.5, 0.5, 0], ["Ni", "2g", 0, 0.5, 0.6391], ["Ag", "1c", 0.5, 0.5, 0.5], ["P", "1d", 0, 0, 0.5], ["P", "2g", 0, 0.5, 0.8767]], "relaxed_in": "r²SCAN", "starting_structure": "a guess, made by putting other elements into a known structure and scaling its cell"}, "ground_state": {"method": "r²SCAN", "program": "our DFT code", "energy_above_hull_meV_per_atom": 127, "magnetic_order": "none"}, "notes_on_the_results": {"notes": ["The gradient at Ni1, Ni2 and Ni3 is less sure than the known error says. In our repeats of gradients over 0.3 × 10²¹ V/m² that passed our other checks, our DFT code's and VASP's sizes differed by over a quarter at 17 of 48 sites of Ni and 12 of 44 of Ir, against 4% of all others.", "At Ni1, Ni2, Ni3, Ag, P1 and P2, a coarser mesh of k-points may change the gradient by up to a quarter, or by 0.04 × 10²¹ V/m² where it is small."]}, "run_times": {"this_property": ["Our DFT code, r²SCAN single point with electric field gradients (10 atoms, 2,352 k-points): 40 s on 16 vCPUs (Intel Xeon).", "Our DFT code, r²SCAN single point with electric field gradients (10 atoms, 1,152 k-points): 96 s on 4 vCPUs (Intel Xeon).", "Together these used 17 vCPU-minutes."]}}